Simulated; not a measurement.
{"formula": "CoRuZnSn", "space_group": "F-43m", "property": "relaxed structure and formation energy", "method": {"name": "r²SCAN", "program": "dft", "known_error": "On magnetic metals in our tests, it missed measured formation enthalpies by 0.08 eV per atom and volumes by 2% on average. Its competing phases and elements may have used any of our builds. Put on one zero, their energies agreed within 0.13 meV per atom in nine of ten, but about one magnetic run in fifty ended in another state."}, "notes": ["A learned potential took the relaxation's first steps, and DFT finished it. No distortion of lower symmetry was looked for, except any that an order of spins or orbitals brings, so the crystal may be unstable against one.", "The values with spin–orbit coupling rest on a further run, with no atom moved and the spins started along c. All the others leave it out.", "The hull is built from a list of measured and predicted phases of these elements, in the same method. Most of those were relaxed by a learned potential and then loosely by DFT, which in a few left the potential's cell as it was.", "In our tests the cohesive energies of 22 transition metals missed by 0.4 eV per atom on average, and a compound carries its elements' errors in proportion.", "The states at the Fermi level are averaged over about 0.1 eV.", "Our list of phases has no other structure of this formula, so none was compared.", "r²SCAN puts the magnetic metals Cr, Fe and Co too low in energy beside many of their compounds, so one that has been made can seem unstable, most of all where that element is among its competing phases. In our tests, the formation energies of CoSb, Co₂P, Zr₂Co, HfCo₂, FeGe, FeSi and Cr₃Si lay about 0.1 to 0.2 eV per atom above measured ones, but those of Pt's alloys with Cr or Fe (CrPt₃, FePt, FePt₃ and Fe₃Pt) lay about as far below. r²SCAN puts grey tin, the reference for Sn, about 0.1 eV per atom too far below white tin, the metal (against the real difference in Mehl et al., arXiv:2010.07168). So a metal's formation energy can be about 0.1 eV too high for each Sn atom, as our fit to measured intermetallics also finds, with a wide scatter. That changes its energy above the hull only where elemental Sn is a competing phase."], "caution": "Some of these results are doubtful; see the notes after them.", "structure": {"cell": {"a": 6.116}, "sites": [["Co", "4a", 0, 0, 0], ["Ru", "4b", 0.5, 0.5, 0.5], ["Zn", "4c", 0.25, 0.25, 0.25], ["Sn", "4d", 0.75, 0.75, 0.75]], "relaxed_in": "r²SCAN", "before_relaxation": {"source": "a calculated one from the Open Quantum Materials Database", "space_group": "F-43m", "cell": {"a": 6.14}, "sites": [["Co", "4a", 0, 0, 0], ["Ru", "4b", 0.5, 0.5, 0.5], ["Zn", "4c", 0.25, 0.25, 0.25], ["Sn", "4d", 0.75, 0.75, 0.75]]}}, "values": {"formation_energy_eV_per_atom": -0.003, "energy_above_hull_meV_per_atom": 127, "cohesive_energy_eV_per_atom": 3.94, "band_gap_eV": 0.0, "states_at_fermi_level_per_eV_per_atom": 0.27, "unenhanced_sommerfeld_coefficient_mJ_per_K2_per_mol_of_atoms": 0.64, "density_g_per_cm3": 9.99, "volume_Å3_per_atom": 14.3, "magnetic_order": "antiferromagnetic", "kind_of_order_is_decided_in_this_method": true, "net_moment_μB_per_formula_unit": 0.0, "formation_energy_with_spin_orbit_eV_per_atom": -0.001, "band_gap_with_spin_orbit_eV": 0.0, "states_at_fermi_level_with_spin_orbit_per_eV_per_atom": 0.27, "dimensions_of_bonding": 3, "is_polar": false, "nearest_neighbours_Å": {"Co–Sn": 2.65, "Co–Zn": 2.65, "Ru–Zn": 2.65}, "neighbours": {"Co": "4 Zn at 2.65 Å, 4 Sn at 2.65 Å and 6 Ru at 3.06 Å", "Ru": "4 Zn at 2.65 Å, 4 Sn at 2.65 Å and 6 Co at 3.06 Å", "Zn": "4 Ru at 2.65 Å, 4 Co at 2.65 Å and 6 Sn at 3.06 Å", "Sn": "4 Co at 2.65 Å, 4 Ru at 2.65 Å and 6 Zn at 3.06 Å"}, "lowest_mixture_of_other_formulas": [{"formula": "Ru2Zn3Sn2", "space_group": "Pnma", "share_of_atoms": 0.583, "formation_energy_eV_per_atom": -0.186, "structure_is_from": "the Materials Project"}, {"formula": "Co", "share_of_atoms": 0.25}, {"formula": "Ru2Sn3", "space_group": "P-4c2", "share_of_atoms": 0.139, "formation_energy_eV_per_atom": -0.151, "structure_is_from": "the Materials Project"}, {"formula": "Ru", "share_of_atoms": 0.028}], "energy_above_that_mixture_meV_per_atom": 127}, "notes_on_the_results": {"notes": ["The formation energy is relative to ferromagnetic fcc Co (lower in r²SCAN than its usual form), hcp Ru, hcp Zn and grey Sn.", "Only some starts reach its moments, and DFT often gives such a metal moments that the real one lacks, so this one's may not be real.", "Its electrons could fill whole bands, but these overlap the next by at least 1.53 eV."]}, "run_times": {"relaxation_and_ground_state": ["The learned potential PET-OMat, first guess at the structure, which DFT may not use (4 atoms): 8 s on 4 vCPUs (AMD EPYC).", "r²SCAN single point, 8 runs: from 5 s (4 atoms, 8×8×8 k-mesh, light settings) to 18 s (8 atoms, 256 k-points, spin-polarised, light settings) on 4 vCPUs, summing to 77 s.", "r²SCAN single point (8 atoms, 864 k-points, spin-polarised): 12 s on 16 vCPUs (AMD EPYC).", "r²SCAN relaxation, 5 runs (4 atoms): from 15 s (9×9×9 k-mesh, spin-polarised, 6 steps) to 18 s (9×9×9 k-mesh, spin-polarised, 5 steps) on 4 vCPUs, summing to 81 s.", "r²SCAN relaxation, 4 runs (spin-polarised): from 13 s (8 atoms, 392 k-points, 5 steps) to 18 s (8 atoms, 864 k-points, 4 steps) on 16 vCPUs (AMD EPYC), summing to 66 s.", "r²SCAN single point with band energies (8 atoms, 864 k-points, bands at 213 k-points, spin-polarised): 23 s on 16 vCPUs (AMD EPYC).", "r²SCAN single point with density of states (8 atoms, 196 k-points, 1,568-point k-mesh for the density of states, spin-polarised): 16 s on 16 vCPUs (Intel Xeon).", "r²SCAN+SOC single point with density of states (8 atoms, 196 k-points, 1,568-point k-mesh for the density of states): 66 s on 16 vCPUs (AMD EPYC).", "Together these used 60 vCPU-minutes."]}}